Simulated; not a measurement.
{"formula": "Bi7Ta3O18", "space_group": "C2/m", "property": "band gap", "method": {"name": "HSE06, without phonons or spin–orbit coupling, but for the values that name the coupling", "program": "dft", "known_error": "In our tests on 25 oxides of early transition metals to which it gave 2 to 4 eV, HSE06 missed the measured gap, mostly an edge of absorption, by 0.4 eV on average, and was usually too wide."}, "notes": ["HSE06's band edges were sought on its k-mesh, at points where the ground state's bands lie at or near their edges, and where its own levels pointed to a narrower gap. So a place that symmetry doesn't fix is usually taken from those bands, and is only rough.", "The change that spin–orbit coupling makes to the gap is from HSE06 made self-consistent with it.", "Coordinates of k are in the reciprocal axes of the conventional cell."], "caution": "The crystal's structure or ground state is in some doubt; see the notes after the results.", "structure": {"cell": {"a": 32.29, "b": 7.612, "c": 6.66, "beta": 93.68}, "sites": [["Bi", "4i", 0.0514, 0, 0.1481], ["Bi", "4i", 0.1467, 0, 0.8189], ["Bi", "4i", 0.2482, 0, 0.5236], ["Bi", "4i", 0.3387, 0, 0.1873], ["Bi", "4i", 0.4441, 0, 0.9041], ["Bi", "8j", 0.1454, 0.2476, 0.3386], ["Ta", "4e", 0.25, 0.25, 0], ["Ta", "8j", 0.0563, 0.2498, 0.6154], ["O", "4h", 0, 0.2228, 0.5], ["O", "4i", 0.0686, 0, 0.5549], ["O", "4i", 0.1159, 0, 0.1639], ["O", "4i", 0.1689, 0, 0.5078], ["O", "4i", 0.2652, 0, 0.9594], ["O", "4i", 0.3169, 0, 0.5115], ["O", "4i", 0.3811, 0, 0.9289], ["O", "4i", 0.4516, 0, 0.3316], ["O", "8j", 0.0515, 0.1981, 0.8923], ["O", "8j", 0.0719, 0.2887, 0.3142], ["O", "8j", 0.1191, 0.2904, 0.642], ["O", "8j", 0.1902, 0.2038, 0.921], ["O", "8j", 0.2396, 0.2012, 0.2851]], "relaxed_in": "r²SCAN", "starting_structure": "a calculated one from the Materials Project"}, "values": {"band_gap_eV": 3.55, "gap_type": "indirect", "valence_top_at": "Γ", "conduction_bottom_at": "near k = (1, 0.1, −0.5)", "least_direct_gap_eV": 3.68, "least_direct_gap_at": "Γ", "band_gap_with_spin_orbit_eV": 3.19, "least_direct_gap_with_spin_orbit_eV": 3.25}, "ground_state": {"method": "r²SCAN", "program": "dft", "energy_above_hull_meV_per_atom": 4, "band_gap_eV": 2.86, "band_gap_with_spin_orbit_eV": 2.55, "magnetic_order": "none"}, "notes_on_the_results": {"notes": ["The remaining notes are on the crystal's structure and ground state.", "The ground state's band edges weren't searched for again with spin–orbit coupling, so its gap with that may be too wide."]}, "run_times": {"this_property": ["HSE06 single point with band energies, 2 runs (56 atoms, bands at 1 k-point): 38 s (9 k-points) and 47 s (12 k-points) on 32 vCPUs (AMD EPYC).", "HSE06+SOC single point with band energies (56 atoms, 9 k-points, bands at 1 k-point): 26 min on 8 vCPUs (Intel Xeon).", "Together these used 4.2 vCPU-hours."]}}